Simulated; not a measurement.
{"formula": "Pd2AuSb", "space_group": "Fm-3m", "property": "optical response and colour of a metal", "method": {"name": "r²SCAN", "program": "dft", "known_error": "In our tests on 21 metals, its reflectance near 633 nm missed the measured one by 4 percentage points in the median, but by 19 to 28 in copper, TiN and AuAl₂, and in an earlier test by 38 in VN."}, "notes": ["The spectrum is that of independent particles, without local fields or spin–orbit coupling. The free electrons' damping isn't calculated, but taken as 0.1 eV. The transitions between bands are smeared by 0.1 eV, and their lifetimes, which would smooth peaks and dips, are left out.", "A reflectance is a flat surface's at normal incidence, and the colour is that of its mirror reflection in daylight. They and ε are means over polarisations. The film is free-standing and has that mean ε, and the sunlight is AM1.5G. The sphere is far smaller than the wavelength, and a value for a range is a mean over photon energy. The dip is the lowest clear local minimum from 390 to 750 nm, and its place is only rough.", "r²SCAN puts the filled d bands of Au too high, so any transitions from them begin too low, in a true metal by some tenths of an eV.", "The lowest plasmon is taken as the first energy at which ε₁ rises through zero with an ε₂ under 2, or under 5 if that zero is sharp. The strongest peak of energy loss can lie far higher. Over 8 eV ε₁ often grazes zero, so the plasmon can be many eV wide, and another zero could have counted. Its energy hasn't been tested against measurement."], "values": {"unscreened_plasma_energy_of_free_electrons_eV": 6.5, "lowest_plasmon_eV": 11.64, "interband_onset_eV": null, "reflectance_percent": {"450 nm": 56, "550 nm": 55, "633 nm": 49, "650 nm": 49}, "permittivity_at_633_nm": {"ε1": 1.7, "ε2": 17}, "dip_in_reflectance": {"wavelength_nm": 700, "reflectance_percent": 47}, "interband_ε2": {"0.5 eV": 38, "0.75 eV": 27, "1 eV": 18, "1.25 eV": 17, "1.5 eV": 11, "2 eV": 17, "3 eV": 10, "5 eV": 8.1}, "colour_CIELAB": {"L*": 79, "a*": -5, "b*": -2, "C*": 5}, "sunlight_absorbed_by_an_opaque_piece_percent": 37, "daylight_through_a_10_nm_film_percent": 23, "absorption_of_a_small_sphere_in_water_um2_per_um3": {"400 to 700 nm": 18, "700 to 1350 nm": 7.3}, "mean_interband_ε2_from_800_to_2500_nm": 21}, "structure": {"cell": {"a": 6.515}, "sites": [["Pd", "8c", 0.25, 0.25, 0.25], ["Au", "4a", 0, 0, 0], ["Sb", "4b", 0.5, 0.5, 0.5]], "relaxed_in": "r²SCAN", "starting_structure": "a calculated one from the Alexandria database"}, "ground_state": {"method": "r²SCAN", "program": "dft", "energy_above_hull_meV_per_atom": 65, "magnetic_order": "none"}, "notes_on_the_results": {"notes": ["The mean ε₁ first rises through zero at 1.75 eV, but with an ε₂ of 14 that is too damped to count as a plasmon. The lowest zero that is sharp, or has little loss, is the plasmon at 11.64 eV.", "Up to 8 eV, the mean ε₂ of the transitions between bands has local peaks of 21 at 2.3 eV and 11 at 4.2 eV. It is already over 1 at 0.3 eV, the lowest energy that is looked at, so no onset is given. A clear window, in which it stays under 1 just above the plasmon, is looked for only where the plasmon lies under 5 eV.", "Between 0.5 and 5 eV, a small sphere of it in water absorbs with its most prominent peak at 3.80 eV, where its cross-section for each volume is 46 μm² per μm³ and ε is −0.26 + 7.5i. By 5 eV that cross-section has risen further, to 59. The sphere's plasmon needs ε₁ near −3.5 and a small ε₂."]}, "run_times": {"this_property": ["r²SCAN single point with independent-particle optics (4 atoms, 1,024 k-points, 68 bands, k·p interpolation between the k-points): 20 s on 4 vCPUs (AMD EPYC)."]}}